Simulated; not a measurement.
{"material": "amorphous Hf₅₉Al₃₄Ti₇ oxide", "nominal_atomic_percent": {"Al": 12.01, "Hf": 20.85, "O": 64.66, "Ti": 2.47}, "how_its_cells_were_made": "The learned potential PET-MAD-S 1.6 cooled 6 melts of about 100 atoms (starting temperature 4100 to 4400 K) at 90 to 98 K/ps, with its pressure corrected to DFT's, to 45% of their starting temperature, and then to 300 K in a few ps. VASP, in r²SCAN+rVV10 without spin, then relaxed each glass's atoms and volume at 0 K. Springs kept the hot anions from pairing. So fast a quench leaves more disorder than a real glass has, and the composition may really crystallise or unmix.", "cell": "Number 2 of 6. One cell's values scatter about the glass's.", "atoms_in_the_cell": {"Al": 12, "Hf": 21, "O": 66, "Ti": 3}, "structure": {"method": "A learned potential's quench, last relaxed in r²SCAN+rVV10 by our DFT code.", "cubic_cell_side_angstrom": 10.625, "positions_angstrom": {"Al": [[6.62, 3.86, 0.46], [1.94, 0.92, 0.96], [6.68, 5.77, 5.88], [4.15, 7.84, 2.0], [4.58, 2.26, 4.45], [0.4, 3.55, 0.22], [0.9, 9.81, 6.29], [4.86, 10.53, 0.83], [5.51, 1.46, 7.65], [5.17, 7.93, 10.15], [2.13, 4.93, 8.61], [9.96, 4.94, 2.77]], "Hf": [[8.26, 10.01, 8.32], [1.81, 6.58, 0.85], [3.17, 6.99, 6.78], [5.13, 4.84, 8.35], [6.05, 9.07, 6.17], [0.98, 7.15, 3.97], [3.71, 3.39, 1.12], [8.76, 1.76, 0.82], [0.11, 7.6, 8.18], [6.8, 6.55, 2.49], [2.79, 2.27, 6.6], [7.8, 6.7, 9.2], [4.0, 5.07, 3.87], [10.58, 9.66, 10.46], [3.14, 10.04, 3.86], [10.33, 10.26, 3.04], [9.76, 1.94, 5.98], [3.09, 10.03, 8.53], [8.13, 3.33, 8.59], [10.22, 5.18, 6.29], [6.87, 10.49, 3.41]], "O": [[3.41, 6.12, 8.6], [3.95, 1.15, 8.39], [7.04, 5.32, 7.59], [7.51, 8.61, 2.75], [9.53, 5.98, 8.25], [7.8, 9.78, 5.12], [3.78, 1.27, 1.01], [8.26, 5.2, 3.03], [8.81, 2.84, 4.44], [0.82, 2.97, 6.28], [3.63, 7.27, 0.38], [0.17, 5.23, 4.34], [5.91, 5.03, 1.63], [0.26, 6.32, 2.13], [1.29, 4.96, 10.16], [6.19, 3.03, 7.95], [7.86, 8.25, 7.19], [4.85, 6.85, 3.29], [9.08, 3.69, 6.87], [10.45, 7.4, 6.08], [3.1, 1.24, 4.41], [1.01, 7.84, 10.08], [4.87, 5.9, 6.45], [5.16, 9.88, 4.58], [7.42, 2.95, 1.83], [8.73, 1.29, 7.6], [7.7, 4.77, 10.0], [1.29, 5.82, 7.36], [8.01, 6.99, 0.72], [6.42, 10.57, 7.57], [1.86, 2.67, 0.62], [4.45, 3.21, 2.92], [1.84, 8.96, 4.96], [8.49, 6.03, 5.55], [1.83, 10.49, 10.09], [10.26, 9.63, 7.62], [6.56, 10.59, 1.32], [5.81, 7.95, 1.17], [2.63, 6.34, 4.92], [2.88, 5.05, 2.03], [8.72, 10.61, 10.23], [0.04, 0.79, 1.04], [8.68, 0.67, 2.73], [3.14, 3.65, 8.04], [9.81, 2.81, 9.84], [1.88, 8.51, 7.55], [3.49, 3.66, 5.2], [5.75, 6.52, 9.31], [9.77, 9.0, 1.47], [10.57, 0.26, 5.08], [10.1, 3.57, 1.7], [6.14, 4.65, 4.53], [2.34, 7.76, 2.55], [1.68, 10.57, 2.51], [7.26, 2.27, 10.17], [6.68, 7.43, 5.09], [6.29, 1.78, 3.96], [4.78, 1.75, 6.13], [4.34, 8.67, 7.2], [4.95, 3.84, 10.25], [9.94, 8.42, 3.95], [1.98, 0.4, 6.99], [6.9, 8.7, 9.68], [9.27, 8.33, 9.43], [4.47, 9.58, 9.99], [4.19, 9.6, 2.19]], "Ti": [[7.76, 8.82, 0.85], [8.65, 7.92, 5.34], [7.34, 3.44, 3.61]]}}, "density": {"method": "The volume that VASP's r²SCAN+rVV10 gave after the learned potential's quench.", "known_error": "It was 4% from the measured density (root mean square) in 45 oxide glasses and dense films.", "g_per_cm3": 7.3}, "thermal_conductivity": {"method": "Calculated by the harmonic theory of Allen and Feldman, in r²SCAN+rVV10 without spin, by our plane-wave PAW DFT code. That relaxed the cell's atoms again at its volume, to 0.003 eV/Å, and found its force constants by perturbation theory, at 500 eV and Γ. They were interpolated to 4×4×4 wavevectors, with the long-ranged forces of the Born charges. A mode's diffusivity sums its couplings to the others by the heat flux, and we gave that sum's delta function a Gaussian's standard deviation of 1.3 meV, which is four spacings of the lower half of the modes. The modes have Bose–Einstein statistics, and the structure is frozen at every temperature. Anharmonicity, the long free paths of sound waves, any electrons' heat and a film's interfaces are left out.", "known_error": "It usually reads low, and it failed its check on films. For about 55 bulk oxide glasses at room temperature, it gave a median 0.8 of the measured value, and 0.65 to 1.1 for eight in ten. About a quarter of those were measured as diffusivities, which we multiplied by our own heat capacities. For 19 oxide and nitride films the median was 0.8 too, but that range was 0.5 to 1.6, and it predicted the changes between one laboratory's films no better than assuming none. In–Zn and In–Ga–Zn oxides read 0.45 to 0.75, and no oxide of Hf or Zr could be checked. Other temperatures are nearly unchecked, and the cold values can be much lower still, as Si₃N₄'s was at 100 K.", "at_300_k_w_per_m_k": 0.851, "along_x_y_and_z_at_300_k_w_per_m_k": [0.88, 0.83, 0.842], "by_temperature_w_per_m_k": {"100 K": 0.369, "150 K": 0.536, "200 K": 0.671, "250 K": 0.774, "300 K": 0.851, "400 K": 0.949, "500 K": 1.01, "600 K": 1.04}}, "dielectric_response": {"method": "Perturbation theory in r²SCAN+rVV10 by our DFT code, on a shifted 2×2×2 mesh, with the ions' part from the harmonic modes at Γ. One soft mode can dominate that part in a cell.", "known_error": "These weren't themselves checked against measurements. In 356 oxide cells both constants were a median 2% above those of a method in VASP, whose static constant erred by about 25% against measured oxides. That one was 1.6 to 1.8 times too high for five of nine films with much La or Zr, and only 0.4 to 0.6 of the four highest measured constants, those of Nb₂O₅, SrTa₂O₆, LaLuO₃ and a bismuth borate.", "electronic_dielectric_constant": 4.02, "static_dielectric_constant": 16.2, "mean_born_charges_e": {"Al": 2.97, "Hf": 4.88, "O": -2.3, "Ti": 4.59}}, "run_times": ["r²SCAN+rVV10 relaxation, perturbation theory with a field and Allen–Feldman sums in our DFT code (102 atoms): 737 s on 16 vCPUs (AMD EPYC)."]}